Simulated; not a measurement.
{"formula": "C5H12N2O3", "space_group": "P2/c", "property": "orbital make-up of the electronic states", "method": {"name": "r²SCAN+rVV10, with Löwdin's projections of the states", "program": "our DFT code", "known_error": "In our tests on 61 crystals, our DFT code and VASP agreed within 0.05 eV on a centre and 1 point on a share nine times in ten, but another choice of orbitals often changes a share by 10 to 60% of itself, and typically moves a centre by 0.1 eV, or by 0.3 for an early metal's d and 0.7 for a metal's p."}, "notes": ["Our DFT code projects the states on free atoms' orbitals, made orthogonal by Löwdin's method, and our own script averages over energy, so counts and shares are approximate.", "A shell's centre is the mean energy of the middle 80% of its filled states, over all its element's atoms, and its marks are the means around their 10% and 90% points. Its count includes its share of the bonds, so a formally empty shell has one too.", "What a shell has below the lowest energy that is counted, as in the 2s bands of N, O and F, is left out, so its count can be short.", "Energies are from the valence-band top, and states are counted down to −12 eV. A shell may have gaps between its marks, so its centre is a mean and needn't be a level. Weight in a distant band can pull a mark far out, and the centre too.", "The shares of the highest filled and the lowest empty state are means over any states that are degenerate with them. Those within 0.3 eV can differ, since a flatter band nearby can outweigh that state.", "The rest of the states lies in shells that aren't named, such as most elements' outer s, or in no orbital, as between the atoms.", "The remaining notes are on the crystal's structure and ground state.", "In a crystal of molecules, the gap in r²SCAN+rVV10 was typically 35 to 45% narrower than by G₀W₀ in our tests."], "structure": {"cell": {"a": 6.727, "b": 4.474, "c": 11.807, "beta": 96.16}, "sites": [["C", "2e", 0, 0.1329, 0.25], ["C", "4g", 0.2916, 0.4948, 0.9762], ["C", "4g", 0.4315, 0.44, 0.8865], ["H", "4g", 0.1281, 0.2501, 0.6947], ["H", "4g", 0.1552, 0.3634, 0.9585], ["H", "4g", 0.2308, 0.0956, 0.1547], ["H", "4g", 0.2516, 0.2669, 0.4782], ["H", "4g", 0.3659, 0.4758, 0.3044], ["H", "4g", 0.461, 0.1992, 0.8797], ["O", "2e", 0, 0.4123, 0.25], ["O", "4g", 0.3834, 0.4058, 0.0858], ["N", "4g", 0.1273, 0.0233, 0.6916]], "relaxed_in": "r²SCAN+rVV10", "starting_structure": "a measured one from the Crystallography Open Database"}, "values": {"filled_shells": {"C 2p": {"electrons_per_atom": 2.5, "centre_eV": -5.37, "lower_mark_eV": -8.3, "upper_mark_eV": -2.5}, "H 1s": {"electrons_per_atom": 0.6, "centre_eV": -5.74, "lower_mark_eV": -9.7, "upper_mark_eV": -2.1}, "O 2p": {"electrons_per_atom": 4.6, "centre_eV": -3.31, "lower_mark_eV": -8.1, "upper_mark_eV": -0.4}, "N 2p": {"electrons_per_atom": 4.2, "centre_eV": -4.75, "lower_mark_eV": -9.1, "upper_mark_eV": -0.5}}, "shares_within_0.3_eV_of_the_valence_band_top_percent": {"O 2p": 63, "C 2p": 20, "H 1s": 10, "N 2p": 4, "the rest": 3}, "shares_within_0.3_eV_of_the_conduction_band_bottom_percent": {"H 1s": 35, "C 2p": 24, "O 2p": 5, "N 2p": 3, "the rest": 33}, "shares_of_the_highest_filled_state_percent": {"O 2p": 68, "C 2p": 20, "H 1s": 9, "N 2p": 1, "the rest": 2}, "shares_of_the_lowest_empty_state_percent": {"H 1s": 42, "C 2p": 22, "O 2p": 3, "the rest": 33}}, "ground_state": {"method": "r²SCAN+rVV10", "program": "our DFT code", "energy_above_hull_meV_per_atom": 152, "magnetic_order": "none"}, "notes_on_the_results": {"notes": ["The remaining notes are on the crystal's structure and ground state.", "Its volume ends 6% smaller than in the measured structure from which it began. The calculation leaves out thermal and zero-point expansion."]}, "run_times": {"this_property": ["Our DFT code, r²SCAN+rVV10 single point with density of states (44 atoms, 72 k-points, 585-point k-mesh for the density of states): 40 s on 16 vCPUs (AMD EPYC)."]}}